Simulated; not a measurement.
{"series": "Wet etching by HF, with 3 further water molecules: M(OH) with three M′H₃ groups, one of which leaves", "what_changes": "the elements M and M′", "about": "These values are gathered from the members' own records, and the series may have further members that aren't given here. A pair of members is compared in the methods that have both. The methods disagree on it if two put it in opposite orders, each by more than any stated margin, and it's otherwise too close to tell if one is within that margin. Signs are counted likewise. A percentage is null where the mean size is within the margin. Agreement between methods doesn't show that they're right.", "quantities": [{"quantity": "the free-energy barrier at 25 °C, in kJ/mol, as the largest rise from the separate reactants, their complex or an intermediate", "methods_and_checks": ["Each cluster is a free molecule, whose name gives the bond that breaks after a dash, or as atoms 1 and 2 of its SMILES, and one step's rate isn't a film's etch rate. The functionals' values are def2-TZVPD single points by PySCF 2.15.1, in SMD water unless another continuum is named, on B3LYP-D4's structures, which a learned potential proposed, and with B3LYP-D4's vibrations. Any CCSD(T) is Psi4 1.11's DLPNO, with MP2's correction to the basis limit and ωB97M-V's solvation. The separate reactants are the cluster alone, and the etchant with its waters, each at 1 mol/L but for water, which is pure. Every method's barrier is along the path whose top is the lowest found by ωB97M-V, though it may start from a minimum beside that path, and every method's highest free energy is on that same path, which needn't be the lowest by the other methods. These calculations missed their check against measurements. ωB97M-V's barriers are 13 kJ/mol (17%) off on average for molecules in water, and order 49 of 53 clearly different pairs rightly, but its differences are about as far off as the measured ones are large. Against films' etch rates it's 27 kJ/mol (30%) off for Si, Ge and their compounds, and 44 (54%) too low for metals' oxides. It orders only 24 of 35 clear pairs of films rightly, and wrongly makes nitride faster than silica in dilute HF, and Ge slower than Si in H₂O₂."], "members": [{"member": "Si(SiH₃)₂(OH)–SiH₃", "note": "Associative.", "ωB97M-V": 93.2, "PBE0-D3(BJ)": 97.1, "r²SCAN-D4": 93.0, "LC-ωPBE-D3(BJ)": 110.1, "CCSD(T)": 105.8, "ωB97M-V in C-PCM": 105.5}, {"member": "Si(GeH₃)₂(OH)–GeH₃", "note": "Associative.", "ωB97M-V": 71.9, "PBE0-D3(BJ)": 78.3, "r²SCAN-D4": 73.6, "LC-ωPBE-D3(BJ)": 92.7, "ωB97M-V in C-PCM": 85.5}, {"member": "Ge(SiH₃)₂(OH)–SiH₃", "note": "Direct.", "ωB97M-V": 157.8, "PBE0-D3(BJ)": 156.0, "r²SCAN-D4": 150.0, "LC-ωPBE-D3(BJ)": 169.2, "ωB97M-V in C-PCM": 166.7}, {"member": "Ge(GeH₃)₂(OH)–GeH₃", "note": "Direct.", "ωB97M-V": 135.7, "PBE0-D3(BJ)": 137.6, "r²SCAN-D4": 130.8, "LC-ωPBE-D3(BJ)": 154.5, "ωB97M-V in C-PCM": 152.6}], "agreement": {"margin": 4.0, "all methods": {"on_each_member's_sign": {"agree": 4, "disagree": 0}, "on_each_pair's_order": {"agree": 6, "disagree": 0}}, "PBE0-D3(BJ) against ωB97M-V": {"on_each_member's_sign": {"agree": 4, "disagree": 0}, "on_each_pair's_order": {"agree": 6, "disagree": 0}, "mean_difference": 2.6, "mean_absolute_difference_as_percent_of_the_mean_size": 3.1, "mean_absolute_difference_in_changes_between_members_as_percent_of_their_mean_size": 8.9}, "r²SCAN-D4 against ωB97M-V": {"on_each_member's_sign": {"agree": 4, "disagree": 0}, "on_each_pair's_order": {"agree": 6, "disagree": 0}, "mean_difference": -2.8, "mean_absolute_difference_as_percent_of_the_mean_size": 3.2, "mean_absolute_difference_in_changes_between_members_as_percent_of_their_mean_size": 11.1}, "LC-ωPBE-D3(BJ) against ωB97M-V": {"on_each_member's_sign": {"agree": 4, "disagree": 0}, "on_each_pair's_order": {"agree": 6, "disagree": 0}, "mean_difference": 17.0, "mean_absolute_difference_as_percent_of_the_mean_size": 14.8, "mean_absolute_difference_in_changes_between_members_as_percent_of_their_mean_size": 10.0}, "ωB97M-V in C-PCM against ωB97M-V": {"on_each_member's_sign": {"agree": 4, "disagree": 0}, "on_each_pair's_order": {"agree": 6, "disagree": 0}, "mean_difference": 12.9, "mean_absolute_difference_as_percent_of_the_mean_size": 11.3, "mean_absolute_difference_in_changes_between_members_as_percent_of_their_mean_size": 8.4}}}, {"quantity": "the path's highest free energy above the separate reactants at 25 °C, in kJ/mol", "methods_and_checks": ["Each cluster is a free molecule, whose name gives the bond that breaks after a dash, or as atoms 1 and 2 of its SMILES, and one step's rate isn't a film's etch rate. The functionals' values are def2-TZVPD single points by PySCF 2.15.1, in SMD water unless another continuum is named, on B3LYP-D4's structures, which a learned potential proposed, and with B3LYP-D4's vibrations. Any CCSD(T) is Psi4 1.11's DLPNO, with MP2's correction to the basis limit and ωB97M-V's solvation. The separate reactants are the cluster alone, and the etchant with its waters, each at 1 mol/L but for water, which is pure. Every method's barrier is along the path whose top is the lowest found by ωB97M-V, though it may start from a minimum beside that path, and every method's highest free energy is on that same path, which needn't be the lowest by the other methods. These calculations missed their check against measurements. ωB97M-V's barriers are 13 kJ/mol (17%) off on average for molecules in water, and order 49 of 53 clearly different pairs rightly, but its differences are about as far off as the measured ones are large. Against films' etch rates it's 27 kJ/mol (30%) off for Si, Ge and their compounds, and 44 (54%) too low for metals' oxides. It orders only 24 of 35 clear pairs of films rightly, and wrongly makes nitride faster than silica in dilute HF, and Ge slower than Si in H₂O₂."], "members": [{"member": "Si(SiH₃)₂(OH)–SiH₃", "ωB97M-V": 93.2, "PBE0-D3(BJ)": 97.1, "r²SCAN-D4": 93.0, "LC-ωPBE-D3(BJ)": 110.1, "CCSD(T)": 105.8, "ωB97M-V in C-PCM": 105.5}, {"member": "Si(GeH₃)₂(OH)–GeH₃", "ωB97M-V": 71.9, "PBE0-D3(BJ)": 78.3, "r²SCAN-D4": 73.6, "LC-ωPBE-D3(BJ)": 92.7, "ωB97M-V in C-PCM": 85.5}, {"member": "Ge(SiH₃)₂(OH)–SiH₃", "ωB97M-V": 157.8, "PBE0-D3(BJ)": 156.0, "r²SCAN-D4": 150.0, "LC-ωPBE-D3(BJ)": 169.2, "ωB97M-V in C-PCM": 166.7}, {"member": "Ge(GeH₃)₂(OH)–GeH₃", "ωB97M-V": 135.7, "PBE0-D3(BJ)": 137.6, "r²SCAN-D4": 130.8, "LC-ωPBE-D3(BJ)": 154.5, "ωB97M-V in C-PCM": 152.6}], "agreement": {"margin": 4.0, "all methods": {"on_each_member's_sign": {"agree": 4, "disagree": 0}, "on_each_pair's_order": {"agree": 6, "disagree": 0}}, "PBE0-D3(BJ) against ωB97M-V": {"on_each_member's_sign": {"agree": 4, "disagree": 0}, "on_each_pair's_order": {"agree": 6, "disagree": 0}, "mean_difference": 2.6, "mean_absolute_difference_as_percent_of_the_mean_size": 3.1, "mean_absolute_difference_in_changes_between_members_as_percent_of_their_mean_size": 8.9}, "r²SCAN-D4 against ωB97M-V": {"on_each_member's_sign": {"agree": 4, "disagree": 0}, "on_each_pair's_order": {"agree": 6, "disagree": 0}, "mean_difference": -2.8, "mean_absolute_difference_as_percent_of_the_mean_size": 3.2, "mean_absolute_difference_in_changes_between_members_as_percent_of_their_mean_size": 11.1}, "LC-ωPBE-D3(BJ) against ωB97M-V": {"on_each_member's_sign": {"agree": 4, "disagree": 0}, "on_each_pair's_order": {"agree": 6, "disagree": 0}, "mean_difference": 17.0, "mean_absolute_difference_as_percent_of_the_mean_size": 14.8, "mean_absolute_difference_in_changes_between_members_as_percent_of_their_mean_size": 10.0}, "ωB97M-V in C-PCM against ωB97M-V": {"on_each_member's_sign": {"agree": 4, "disagree": 0}, "on_each_pair's_order": {"agree": 6, "disagree": 0}, "mean_difference": 12.9, "mean_absolute_difference_as_percent_of_the_mean_size": 11.3, "mean_absolute_difference_in_changes_between_members_as_percent_of_their_mean_size": 8.4}}}, {"quantity": "the free energy of the whole reaction with the neutral reagent, between separate molecules with no explicit water at 25 °C, in kJ/mol", "methods_and_checks": ["Each cluster is a free molecule, whose name gives the bond that breaks after a dash, or as atoms 1 and 2 of its SMILES, and one step's rate isn't a film's etch rate. The functionals' values are def2-TZVPD single points by PySCF 2.15.1, in SMD water unless another continuum is named, on B3LYP-D4's structures, which a learned potential proposed, and with B3LYP-D4's vibrations. Any CCSD(T) is Psi4 1.11's DLPNO, with MP2's correction to the basis limit and ωB97M-V's solvation. The separate reactants are the cluster alone, and the etchant with its waters, each at 1 mol/L but for water, which is pure.", "Against eight measured equilibria, ωB97M-V's net reactions are 28 kJ/mol (109%) too favourable for the four in which HF replaces a borate's OH, and 6 (47%) off on average for the rest.", "Against the NBS tables (Wagman et al., J. Phys. Chem. Ref. Data 11, Suppl. 2, 1982), ωB97M-V in SMD hydrates a lone HF 14 kJ/mol (43%) too weakly, and a water 4 kJ/mol (16%) too strongly, which by itself makes the side with HF too high."], "members": [{"member": "Si(SiH₃)₂(OH)–SiH₃", "ωB97M-V": -133.3, "PBE0-D3(BJ)": -108.3, "r²SCAN-D4": -126.1, "LC-ωPBE-D3(BJ)": -116.9, "CCSD(T)": -126.3, "ωB97M-V in C-PCM": -134.7}, {"member": "Si(GeH₃)₂(OH)–GeH₃", "ωB97M-V": -120.1, "PBE0-D3(BJ)": -99.8, "r²SCAN-D4": -116.3, "LC-ωPBE-D3(BJ)": -108.9, "CCSD(T)": -113.2, "ωB97M-V in C-PCM": -119.8}, {"member": "Ge(SiH₃)₂(OH)–SiH₃", "ωB97M-V": -57.8, "PBE0-D3(BJ)": -38.2, "r²SCAN-D4": -54.2, "LC-ωPBE-D3(BJ)": -46.3, "CCSD(T)": -46.0, "ωB97M-V in C-PCM": -57.6}, {"member": "Ge(GeH₃)₂(OH)–GeH₃", "ωB97M-V": -46.5, "PBE0-D3(BJ)": -30.5, "r²SCAN-D4": -45.5, "LC-ωPBE-D3(BJ)": -39.6, "CCSD(T)": -34.5, "ωB97M-V in C-PCM": -42.4}], "agreement": {"margin": 4.0, "all methods": {"on_each_member's_sign": {"agree": 4, "disagree": 0}, "on_each_pair's_order": {"agree": 6, "disagree": 0}}, "PBE0-D3(BJ) against ωB97M-V": {"on_each_member's_sign": {"agree": 4, "disagree": 0}, "on_each_pair's_order": {"agree": 6, "disagree": 0}, "mean_difference": 20.2, "mean_absolute_difference_as_percent_of_the_mean_size": 22.6, "mean_absolute_difference_in_changes_between_members_as_percent_of_their_mean_size": 8.6}, "r²SCAN-D4 against ωB97M-V": {"on_each_member's_sign": {"agree": 4, "disagree": 0}, "on_each_pair's_order": {"agree": 6, "disagree": 0}, "mean_difference": 3.9, "mean_absolute_difference_as_percent_of_the_mean_size": 4.4, "mean_absolute_difference_in_changes_between_members_as_percent_of_their_mean_size": 5.8}, "LC-ωPBE-D3(BJ) against ωB97M-V": {"on_each_member's_sign": {"agree": 4, "disagree": 0}, "on_each_pair's_order": {"agree": 6, "disagree": 0}, "mean_difference": 11.5, "mean_absolute_difference_as_percent_of_the_mean_size": 12.9, "mean_absolute_difference_in_changes_between_members_as_percent_of_their_mean_size": 8.9}, "CCSD(T) against ωB97M-V": {"on_each_member's_sign": {"agree": 4, "disagree": 0}, "on_each_pair's_order": {"agree": 6, "disagree": 0}, "mean_difference": 9.43, "mean_absolute_difference_as_percent_of_the_mean_size": 10.5, "mean_absolute_difference_in_changes_between_members_as_percent_of_their_mean_size": 6.2}, "ωB97M-V in C-PCM against ωB97M-V": {"on_each_member's_sign": {"agree": 4, "disagree": 0}, "on_each_pair's_order": {"agree": 6, "disagree": 0}, "mean_difference": 0.8, "mean_absolute_difference_as_percent_of_the_mean_size": 1.7, "mean_absolute_difference_in_changes_between_members_as_percent_of_their_mean_size": 5.1}}}]}